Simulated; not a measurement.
{"formula": "Zr6ZnC4", "space_group": "Cmcm", "property": "relaxed structure and formation energy", "method": {"name": "r²SCAN", "program": "dft", "known_error": "On alloys and other crystals with few anions or none in our tests, it missed measured formation enthalpies by 0.05 eV per atom and volumes by 1.5% on average. Its competing phases and elements may have used any of our builds. Put on one zero, their energies agreed within 0.13 meV per atom in nine of ten, but about one magnetic run in fifty ended in another state."}, "notes": ["A learned potential took the relaxation's first steps, and DFT finished it. No distortion of lower symmetry was looked for, except any that an order of spins or orbitals brings, so the crystal may be unstable against one.", "The hull is built from a list of measured and predicted phases of these elements, in the same method. Most of those were relaxed by a learned potential and then loosely by DFT, which in a few left the potential's cell as it was.", "In our tests the cohesive energies of 22 transition metals missed by 0.4 eV per atom on average, and a compound carries its elements' errors in proportion.", "The states at the Fermi level are averaged over about 0.1 eV.", "A label such as Zr1 counts that element's sites, in the structure's order.", "The formation energy is relative to ω-Zr (lower in r²SCAN than its usual form), hcp Zn and graphite.", "Our list of phases has no other structure of this formula, so none was compared."], "structure": {"cell": {"a": 3.383, "b": 11.201, "c": 17.651}, "sites": [["Zr", "4a", 0, 0, 0], ["Zr", "4c", 0, 0.152, 0.25], ["Zr", "8f", 0, 0.2749, 0.5778], ["Zr", "8f", 0, 0.4626, 0.1507], ["Zn", "4c", 0, 0.8412, 0.25], ["C", "8f", 0, 0.0892, 0.1226], ["C", "8f", 0, 0.3613, 0.04]], "relaxed_in": "r²SCAN", "before_relaxation": {"source": "a calculated one from the Alexandria database", "space_group": "Cmcm", "cell": {"a": 3.393, "b": 11.243, "c": 17.73}, "sites": [["Zr", "4a", 0, 0, 0], ["Zr", "4c", 0, 0.1517, 0.25], ["Zr", "8f", 0, 0.2744, 0.5777], ["Zr", "8f", 0, 0.4631, 0.15], ["Zn", "4c", 0, 0.8418, 0.25], ["C", "8f", 0, 0.0899, 0.1228], ["C", "8f", 0, 0.3612, 0.0399]]}}, "values": {"formation_energy_eV_per_atom": -0.839, "energy_above_hull_meV_per_atom": 9, "cohesive_energy_eV_per_atom": 6.85, "band_gap_eV": 0.0, "states_at_fermi_level_per_eV_per_atom": 0.39, "unenhanced_sommerfeld_coefficient_mJ_per_K2_per_mol_of_atoms": 0.93, "density_g_per_cm3": 6.56, "volume_Å3_per_atom": 15.2, "magnetic_order": "none", "dimensions_of_bonding": 3, "is_polar": false, "nearest_neighbours_Å": {"Zr–C": 2.26, "Zr–Zn": 2.71}, "neighbours": {"Zr1": "6 C (2 at 2.38 and 4 at 2.40 Å) and 12 Zr at 3.18 to 3.38 Å [ZrC₆ octahedron]", "Zr2": "2 C at 2.36 Å (145° apart), 2 Zn at 2.71 Å and 10 Zr (4 at 3.23, 2 at 3.38 and 4 at 3.57 Å) [1 more Zn at 3.48 Å]", "Zr3": "5 C (1 at 2.29, 2 at 2.37 and 2 at 2.41 Å), 12 Zr at 3.21 to 3.57 Å and 1 Zn at 3.31 Å", "Zr4": "3 C at 2.26 Å, 2 Zn at 2.79 Å and 10 Zr at 3.18 to 3.50 Å", "Zn": "8 Zr (2 at 2.71, 4 at 2.79 and 2 at 3.31 Å)", "C1 and C2": "6 Zr at 2.26 to 2.41 Å"}, "shortest_distances_of_other_pairs_Å": {"Zn–Zn": 3.38}, "lowest_mixture_of_other_formulas": [{"formula": "Zr3C2", "space_group": "Fddd", "share_of_atoms": 0.455, "formation_energy_eV_per_atom": -0.885, "structure_is_from": "OQMD"}, {"formula": "Zr6C5", "space_group": "C2/m", "share_of_atoms": 0.333, "formation_energy_eV_per_atom": -0.975, "structure_is_from": "Alexandria"}, {"formula": "Zr3Zn3C", "space_group": "Fd-3m", "share_of_atoms": 0.212, "formation_energy_eV_per_atom": -0.565, "structure_is_from": "the Materials Project"}], "energy_above_that_mixture_meV_per_atom": 9}, "notes_on_the_results": {"notes": ["Through its 2 to 6 C, each Zr shares edges with 0 to 12 Zr, and corners with 6 to 10 Zr (Zr–C–Zr 89 to 179°). That count leaves out Zn.", "The relaxed crystal is itself among the listed phases, one from Alexandria.", "No lower state came from starting with parallel spins."]}, "run_times": {"relaxation_and_ground_state": ["The learned potential PET-MAD, first guess at the structure, which DFT may not use (22 atoms): 14 s on 4 vCPUs (AMD EPYC).", "r²SCAN single point, 2 runs (22 atoms): 21 s (96 k-points, light settings) and 31 s (40 k-points, spin-polarised) on 4 vCPUs (AMD EPYC).", "r²SCAN single point, 3 runs (22 atoms): from 14 s (96 k-points, spin-polarised, light settings) to 17 s (300 k-points) on 16 vCPUs (AMD EPYC), summing to 46 s.", "r²SCAN relaxation (22 atoms, 225 k-points, 5 steps): 23 s on 16 vCPUs (AMD EPYC).", "r²SCAN single point with band energies (22 atoms, 160 k-points, bands at 143 k-points): 32 s on 16 vCPUs (AMD EPYC).", "Together these used 31 vCPU-minutes."]}}